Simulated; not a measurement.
{"formula": "YAu2", "space_group": "I4/mmm", "property": "an error bar on a formation energy", "method": {"name": "BEEF-vdW's ensemble, starting from the crystal as relaxed in r²SCAN", "program": "VASP 6.6.1", "settings": {"compare": "elements"}, "run_in": "BEEF-vdW", "as_run": ["Energies in BEEF-vdW, by VASP. Each spread is one standard deviation over its ensemble of functionals, with the structures and densities held.", "The crystal was relaxed again in BEEF-vdW, and its volume grew by 4.6%."], "by_quantity": ["formation energy: BEEF-vdW, with its ensemble's spread"], "in_general": "The crystal, its elements and competing phases are relaxed in BEEF-vdW, which has an ensemble of variants (Wellendorff et al., 2012). All variants are GGAs with the same dispersion, so their spread misses shared errors. Of our 124 nonmagnetic compounds, 65% had a measured enthalpy within one spread. BEEF-vdW's formation enthalpies averaged 0.18 eV per atom too shallow for insulators, 0.12 for carbides, nitrides and borides, and about right for intermetallics. VASP gives the energies, their parts, forces and stresses, and ASE makes the ensemble's members from the parts. Our own scripts step the structures to their minima, take differences between phases, and work out the members' spread and shares."}, "notes": ["Energies in BEEF-vdW, by VASP. Each spread is one standard deviation over its ensemble of functionals, with the structures and densities held.", "It wasn't set against any competing phase."], "values": {"formation_energy_in_BEEF-vdW_in_eV_per_atom": -0.856, "spread_of_the_formation_energy_over_BEEF-vdW's_ensemble_in_eV_per_atom": 0.134}, "structure": {"cell": {"a": 3.727, "c": 9.014}, "sites": [["Y", "2a", 0, 0, 0], ["Au", "4e", 0, 0, 0.3347]], "relaxed_in": "r²SCAN", "starting_structure": "a calculated one from the Materials Project"}, "notes_on_the_results": {"notes": ["The crystal was relaxed again in BEEF-vdW, and its volume grew by 4.6%.", "Formation energy: −0.856 eV per atom, with a spread of 0.134, from hcp Y (space group P6_3/mmc) and fcc Au (space group Fm-3m)."], "on_the_method": {"uncertainty_of_the_calculation": {"formation energy": "0.13 eV per atom"}}}, "run_times": {"this_calculation": ["VASP, BEEF-vdW single point (3 atoms, 75 k-points, light settings): 11 s on 16 vCPUs (AMD EPYC).", "The learned potential PET-OMat, finite-difference Hessian to precondition DFT's relaxation, 2 runs (3 atoms): 9 s each on 4 vCPUs (AMD EPYC).", "VASP, BEEF-vdW relaxation, 2 runs (3 atoms): 98 s (400 k-points, 4 steps) and 3.4 min (1,600 k-points, 3 steps) on 16 vCPUs (AMD EPYC).", "VASP, BEEF-vdW single point with its error ensemble, 3 runs: from 13 s (1 atom, 18×18×18 k-mesh) to 61 s (3 atoms, 1,600 k-points) on 16 vCPUs, summing to 1.8 min.", "Together these used 1.9 vCPU-hours."]}}